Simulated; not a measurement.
{"formula": "GaAl3P4", "space_group": "P-43m", "property": "point defect", "of": {"defect": "O on P's site"}, "method": {"name": "r²SCAN supercell at one k-point, searched from several starting structures in PBEsol, corrected for its size, and set against HSE06's band edges, with the energies of the states that are stable or nearly so from a larger supercell of 96 atoms", "program": "VASP 6.6.1, with our DFT code for the band edges and the permittivity, and pydefect 0.10.1 for the correction", "known_error": "Twenty donors' levels were 0.15 eV from measured ones on average, but the seven deeper than 0.1 eV were 0.4 off and the worst 1.4; formation energies were 0.5 eV off for Schottky and Frenkel pairs, nearly all in halides, and a like calculation of neutral oxygen vacancies was 0.8 eV off; those tests had no larger supercell."}, "notes": ["Charges from +1 to −1 were calculated, in a supercell of 48 atoms whose images lie 9.5 Å apart. There, at one mean-value k-point, away from Γ, VASP relaxed nine defect structures with PBEsol, and then, with r²SCAN, the best at each charge that the defect held. A relaxation stops, often at its first step in the second functional, once it is predicted to gain under 4 meV more in the first or 8 meV in the second, and that gain is counted. One that runs out of steps may have up to 50 meV left. The size correction (after Kumagai and Oba) uses a static permittivity of 10.0.", "O₂ is taken as no richer than at 1000 K and 1 bar, and all else is at 0 K.", "Only the nearest neighbours are listed, so longer bonds may be left out.", "The remaining notes are on the crystal's structure and ground state.", "The gap in r²SCAN is typically 20 to 30% too narrow, by our tests."], "caution": "Some of these results are doubtful; see the notes after them.", "structure": {"cell": {"a": 5.474}, "sites": [["Ga", "1a", 0, 0, 0], ["Al", "3c", 0, 0.5, 0.5], ["P", "4e", 0.2502, 0.2502, 0.2502]], "relaxed_in": "r²SCAN", "starting_structure": "an ordered model of a disordered alloy, made by putting other elements into a structure from the Materials Project or the Crystallography Open Database and relaxing it with the learned potential PET-OMat"}, "values": {"host_band_gap_eV": 2.31, "stable_charges": null, "transition_levels": [{"charges": "+1/0", "above_valence_band_eV": null, "below_conduction_band_eV": null}, {"charges": "0/-1", "above_valence_band_eV": null, "below_conduction_band_eV": null}], "formation_energy_with_fermi_level_at_valence_band_top_eV": {"+1": 1.05, "0": null, "-1": 4.52}, "formation_energy_with_fermi_level_in_mid_gap_eV": null, "growth_for_these_energies": {"favours_the_defect": "most", "chemical_potentials_from_elements_at_0_K_eV": {"O": -5.22, "P": -1.05}, "in_equilibrium_with": ["elemental Ga", "solid AlP from the Materials Project", "solid Al₂O₃ from the Materials Project"]}, "unpaired_electrons": {"+1": 0, "0": 1, "-1": 0}}, "ground_state": {"method": "r²SCAN", "program": "our DFT code", "energy_above_hull_meV_per_atom": 3, "magnetic_order": "none"}, "notes_on_the_results": {"notes": ["Aligned by the mean electrostatic potential, HSE06's valence-band top lies 0.30 eV below r²SCAN's, and its conduction-band bottom 0.07 eV above r²SCAN's, whose gap is 1.94 eV with the supercell's settings. Unless it is said below, a deep level stays put while those edges move, so its depth changes by that edge's shift.", "With r²SCAN, VASP also relaxed the states that are stable or nearly so in a larger supercell, of 96 atoms whose images lie 13.4 Å apart, and corrected them likewise. That changed their energies by +0.04 eV at +1, −0.01 eV at 0, −0.02 eV at 0 with the electron trapped and −0.01 eV at −1. The results include those changes, while the structures, the relaxation that follows a capture and any other state's energy are the first cell's. Counting from the valence-band top, the first cell alone gave (+1/0) at 1.51 eV; (0/−1) unsettled at 2.01 eV. Not all of that is settled.", "The charges' crossing (+1/−1) lies 1.73 eV above the valence-band top.", "At a charge of +1, it has 3 Al at 1.93 Å, where P had 1 Ga at 2.37 Å and 3 Al at 2.37 Å, and lies 0.5 Å off the site. At a charge of −1, it has 3 Al at 1.85 to 1.96 Å, where P had 1 Ga at 2.37 Å and 3 Al at 2.37 Å, and lies 0.8 Å off the site, and one Al atom has moved 0.7 Å towards the defect's site. At a charge of 0 the defect has the localised electron. 46% of its orbital is on one Ga, with 9% on one O and 21% in all on three P nearby. The Ga's 3 bonds to P, of 2.32 Å, lengthen by 0.07 Å. The Ga moves 0.45 Å relative to those neighbours.", "These energies put the crystal 3 meV per atom above its competing phases of other formulas, which is within the functional's error, so it is taken as level with them, which narrows the chemical potentials' range or fixes them.", "The following capture's numbers are only for information, and aren't settled, since the energy of one of its two charges isn't. At a charge of 0 the defect can capture a hole from the valence-band top, which frees 1.46 eV. The atoms then move, by 3.6 amu^½ Å in mass-weighted distance, and give 0.53 eV to phonons, so the emission peaks at 0.93 eV. Of that relaxation, 0.05 eV is the correction for the cell's size, mostly for the ions' polarisation beyond it. The motion and its forces are only those within the cell. By the forces that set off that motion, the phonons' mean energy is 33 meV, and so the Huang–Rhys factor is 16. That makes the band 0.31 eV wide at half its height in the cold, and 0.41 eV at 300 K. The two states' parabolas cross 0.40 eV up, which is the classical barrier to capture without light. Any error in HSE06's gap passes into these energies.", "At a charge of 0 the electron is loosely trapped. In our tests such ones came out up to 1.1 eV deeper than in HSE06, so that charge's energy and levels aren't settled. That charge may be the lowest in mid-gap, so the energy there isn't settled.", "These numbers aren't settled, and are only for information. The charges that came out stable are +1, 0 and −1. With the Fermi level at the valence-band top, the formation energy came out at 2.51 eV at a charge of 0. A localised carrier's energy is from an orbital of the distorted cell without it, and moves with its band edge from r²SCAN to HSE06. Counted from the valence-band top, the runs put the level (+1/0) at 1.46 eV and the level (0/−1) at 2.01 eV. In mid-gap the formation energy came out at 2.21 eV."]}, "run_times": {"this_property": ["Our DFT code, r²SCAN single point (8 atoms, 54 k-points): 3 s on 4 vCPUs (AMD EPYC 9R45).", "Our DFT code, HSE06 single point with band energies (8 atoms, 54 k-points, bands at 1 k-point): 11 s on 16 vCPUs (AMD EPYC).", "Our DFT code, r²SCAN single point with band energies (8 atoms, 108 k-points, bands at 4 k-points): 4 s on 4 vCPUs (AMD EPYC).", "Our DFT code, r²SCAN DFPT Γ-point phonons, permittivity and Born charges with their ground state (8 atoms, 5×5×5 k-mesh, 5×5×5 k-mesh for the density and further k-points of its own for the field's response): 39 s on 4 vCPUs (Intel Xeon 6975P-C).", "pydefect, finite-size charge corrections, 14 runs: 2 to 3 s each on 4 vCPUs, summing to 30 s.", "Its runs, timed or not, include those on the perfect crystal, and any on an element, but not those behind its hull of competing phases."]}}